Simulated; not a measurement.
{"formula": "Yb3Pt4", "space_group": "R-3", "property": "a calculation that gave no result", "of": {"calculation": "small strains"}, "method": {"name": "small strains, for the crystal as relaxed in r²SCAN", "program": "The DFT code for the ground state"}, "notes": ["The remaining notes are on the crystal's structure and ground state.", "r²SCAN binds trivalent Yb too weakly, by about 0.6 eV for each Yb atom beyond its usual error, and divalent YbCl₂ by 0.4, in our tests against measurement. It also puts Yb's filled 4f levels too high, which narrows the gap of a compound of divalent Yb or closes it.", "r²SCAN can give a metal moments that are too large, or that the real one lacks, and can choose the wrong order."], "caution": "The crystal's structure or ground state is in some doubt; see the notes after the results.", "structure": {"cell": {"a": 13.082, "c": 5.644}, "sites": [["Yb", "18f", 0.0443, 0.2107, 0.2362], ["Pt", "3a", 0, 0, 0], ["Pt", "3b", 0, 0, 0.5], ["Pt", "18f", 0.0543, 0.274, 0.719]], "relaxed_in": "r²SCAN", "starting_structure": "a measured one from the Crystallography Open Database"}, "ground_state": {"method": "r²SCAN", "program": "dft", "energy_above_hull_meV_per_atom": 65, "magnetic_order": "antiferromagnetic", "kind_of_order_is_decided_in_this_method": false}, "notes_on_the_results": {"notes": ["A strained cell's electrons did not reach self-consistency.", "The remaining notes are on the crystal's structure and ground state.", "The magnetic order is undecided, since the lowest states are too close to rank with confidence."]}, "run_times": {"this_calculation": ["r²SCAN relaxation in a fixed cell for the elastic constants, with its SCF unconverged, 28 runs (28 atoms, 192 k-points, spin-polarised): 15 to 34 min each on 32 vCPUs, summing to 10 h."]}}